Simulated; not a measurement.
{"formula": "K2SrSnSe4", "space_group": "I-42m", "property": "spin–orbit splittings at the band edges", "method": {"name": "r²SCAN with spin–orbit coupling", "program": "dft", "known_error": "In our tests on 11 semiconductors with no atom heavier than tellurium, r²SCAN's split-off energies were typically 5% under the measured ones (in Carrier and Wei, arXiv:cond-mat/0403409), while its gaps are usually too narrow, and its spin splittings have had only one test against measurement (Sakano et al., arXiv:1205.3005)."}, "notes": ["The bands, and so the gap, were made self-consistent with spin–orbit coupling, with no atom moved.", "Coordinates of k are in the reciprocal axes of the conventional cell.", "The remaining notes are on the crystal's structure and ground state.", "The gap in r²SCAN+rVV10 is typically 20 to 30% too narrow, by our tests."], "values": {"r²SCAN_gap_without_the_coupling_eV": 2.27, "r²SCAN_gap_with_the_coupling_eV": 2.24, "valence_top_at": "near k = (0.98, 0, 0.02)", "conduction_bottom_at": "Γ", "valence_split_off_energy_eV": 0.19, "valence_spin_splitting_meV": 5, "valence_spin_splitting_coefficient_α_eV_Å": 0.15, "conduction_spin_splitting_meV": 0, "conduction_spin_splitting_coefficient_α_eV_Å": "under 0.05"}, "structure": {"cell": {"a": 7.902, "c": 7.534}, "sites": [["K", "4c", 0, 0.5, 0], ["Sr", "2a", 0, 0, 0], ["Sn", "2b", 0, 0, 0.5], ["Se", "8i", 0.1845, 0.1845, 0.2992]], "relaxed_in": "r²SCAN+rVV10", "starting_structure": "a calculated one, made by putting other elements into a structure from the Materials Project or the Crystallography Open Database and relaxing it with the learned potential PET-OMat"}, "ground_state": {"method": "r²SCAN+rVV10", "program": "dft", "energy_above_hull_meV_per_atom": 19, "magnetic_order": "none"}, "notes_on_the_results": {"notes": ["Without the coupling, the valence edge at the zone-boundary point k = (1, 0, 0) has three levels within 145 meV. With it, the second pair of levels there lies 108 meV lower than the first, and the third 273 meV lower. That fits one threefold level which the crystal field has split, with a split-off energy of 192 meV, though the levels' orbitals weren't examined.", "Without the coupling, the conduction edge isn't a threefold level that lies clear of the other bands, so it gets no split-off energy.", "Spins at the valence edge: the band's two branches lie 5.0 meV apart. The edge lies 0.024 Å⁻¹ from the zone-boundary point k = (1, 0, 0), where time reversal makes them meet, and under 1 meV higher than the band there. Near that point they part by 2αk, with a linear coefficient α of 0.15 eV Å across [0 0 1] and next to nothing along it. The spins turn the opposite way to k as k goes round the point, in Dresselhaus's pattern. Their component along any one axis makes up at most 50% of their squared length, with each direction of k weighted by its splitting squared. Rashba's pattern makes up 0% of the spins' squared length, with the same weights.", "Spins at the conduction edge: the band's two branches lie within 1 meV of each other. Near Γ they have no splitting that is linear in k, or one with a coefficient under 0.05 eV Å. The fit gives about 0.016, which is too small to be resolved here."]}, "run_times": {"this_property": ["r²SCAN single point, 2 runs (8 atoms): 14 s (45 k-points) and 27 s (192 k-points) on 4 vCPUs (Intel Xeon).", "r²SCAN single point with band energies, 2 runs (8 atoms, 45 k-points): 21 s (bands at 34 k-points) and 23 s (bands at 19 k-points) on 4 vCPUs (Intel Xeon).", "r²SCAN+SOC single point with band energies (8 atoms, 45 k-points, with a search for the band edges over many further k-points): 44 s on 16 vCPUs (Intel Xeon).", "Together these used 17 vCPU-minutes."]}}